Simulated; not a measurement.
{"formula": "ScCu5Zn2", "space_group": "P4/mmm", "property": "barrier to an atom's migration", "of": {"atom": "Cu", "mechanism": "vacancy", "path": "the easiest"}, "method": {"name": "a search for hops in the learned potential PET-MAD, which gave no path to be calculated in r²SCAN", "program": "UPET 0.3.1 and ASE 3.30", "known_error": "For vacancies in eight pure metals in our tests, plain r²SCAN missed measured barriers by 0.12 eV on average."}, "notes": ["Within one search, any second potential only recalculates the energies, with no atom moved, and its figures aren't given here."], "values": {"barrier_eV": null}, "structure": {"cell": {"a": 4.23, "c": 5.935}, "sites": [["Sc", "1a", 0, 0, 0], ["Cu", "1d", 0.5, 0.5, 0.5], ["Cu", "4i", 0, 0.5, 0.274], ["Zn", "1b", 0, 0, 0.5], ["Zn", "1c", 0.5, 0.5, 0]], "relaxed_in": "r²SCAN", "starting_structure": "a calculated one from the Open Quantum Materials Database"}, "ground_state": {"method": "r²SCAN", "program": "dft", "energy_above_hull_meV_per_atom": 105, "magnetic_order": "none"}, "notes_on_the_results": {"notes": ["No barrier is given, since the perfect crystal is unstable in the learned potential PET-MAD: relaxed from small random shifts, its atoms end up to 0.5 Å from their sites, and its energy falls by 11 meV per atom, which is too far for the search to follow hops between those sites. That rests on structures that the potential relaxed and DFT didn't."]}, "run_times": {"this_property": ["The learned potential PET-MAD, relaxations and nudged elastic bands for a vacancy's hops, unfinished (63 atoms): 2.2 min on 16 vCPUs (AMD EPYC)."]}}